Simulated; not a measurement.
{"formula": "La2SnS5", "space_group": "Pbam", "property": "point defect", "of": {"defect": "La on Sn's site"}, "method": {"name": "r²SCAN supercell at one k-point, searched from several starting structures in PBEsol, corrected for its size, and set against HSE06's band edges", "program": "VASP 6.6.1, with our DFT code for the band edges and the permittivity, and pydefect 0.10.1 for the correction", "known_error": "This sort of defect wasn't checked systematically, but donors' levels deeper than 0.1 eV were 0.4 eV from measured ones on average, and anion vacancies' 0.6 eV, and localised holes were up to 0.8 eV too deep; formation energies were 0.5 eV off for Schottky and Frenkel pairs, nearly all in halides, and a like calculation of neutral oxygen vacancies was 0.8 eV off."}, "notes": ["Where La has a partly filled d or f shell, its levels are less sure, since r²SCAN misplaces such a shell.", "Only the nearest neighbours are listed, so longer bonds may be left out."], "caution": "Some of these results are doubtful; see the notes after them.", "values": {"host_band_gap_eV": 0.59, "stable_charges": [0, -1], "further_charges_may_be_stable": true, "transition_levels": [{"charges": "0/-1", "above_valence_band_eV": 0.27, "below_conduction_band_eV": 0.32}], "formation_energy_with_fermi_level_at_valence_band_top_eV": {"+1": 1.91, "0": 0.98, "-1": 1.25}, "formation_energy_with_fermi_level_in_mid_gap_eV": 0.95, "growth_for_these_energies": {"favours_the_defect": "most", "chemical_potentials_from_elements_at_0_K_eV": {"La": -5.81, "Sn": -1.04}, "in_equilibrium_with": ["solid La₁₀S₁₉ from the Materials Project", "solid La₂S₃ from the Materials Project"]}, "opposite_growth": {"chemical_potentials_from_elements_at_0_K_eV": {"La": -5.66, "Sn": -0.48}, "in_equilibrium_with": ["solid SnS₂ from the Materials Project", "solid Sn₂S₃ from the Materials Project"], "adds_to_formation_energy_eV": 0.41}, "unpaired_electrons": {"0": 1, "-1": 0}}, "structure": {"cell": {"a": 7.978, "b": 11.352, "c": 4.024}, "sites": [["La", "4g", 0.0742, 0.3312, 0], ["Sn", "2b", 0, 0, 0.5], ["S", "2d", 0, 0.5, 0.5], ["S", "4g", 0.1867, 0.0697, 0], ["S", "4h", 0.1431, 0.7987, 0.5]], "relaxed_in": "r²SCAN", "starting_structure": "a calculated one from the Materials Project"}, "ground_state": {"method": "r²SCAN", "program": "our DFT code", "energy_above_hull_meV_per_atom": 0, "magnetic_order": "none"}, "notes_on_the_results": {"notes": ["Charges from +1 to −1 were calculated, in a supercell of 64 atoms whose images lie 11.3 Å apart. There, at one mean-value k-point, away from Γ, VASP relaxed eleven defect structures with PBEsol, and then, with r²SCAN, the best at each charge that the defect held. A relaxation stops, often at its first step in the second functional, once it is predicted to gain under 4 meV more in the first or 8 meV in the second, and that gain is counted. One that runs out of steps may have up to 50 meV left. The size correction (after Kumagai and Oba) uses a static permittivity of 22 to 27 by axis, from our DFT code's perturbation theory with r²SCAN. That functional gives this crystal a direct gap of only 0.31 eV, so the permittivity is a rough one, from a coarse k-mesh that avoids the points of high symmetry.", "Aligned by the mean electrostatic potential, HSE06's valence-band top lies 0.30 eV below r²SCAN's, and its conduction-band bottom 0.08 eV above r²SCAN's, whose gap is 0.21 eV with the supercell's settings. These values leave out spin–orbit coupling, which hardly changes the ground state's gap. Unless it is said below, a deep level stays put while those edges move, so its depth changes by that edge's shift.", "At the level (0/−1) the hole is localised on a pair of S that were 3.21 Å apart. Its energy is taken from the orbital that it empties, in the distorted cell with that orbital filled, since r²SCAN would spread it out, and moves with the valence-band top from r²SCAN to HSE06. In our tests holes that spread this far over their neighbours came out 0.2 to 0.3 eV too deep in a cell of the usual size. So this acceptor may really be shallow. It isn't known whether the defect can turn positive, since no starting structure put a second hole into the first one's distortion.", "At a charge of −1, it has 7 S at 2.80 to 3.27 Å, where Sn had 6 S at 2.55 to 2.63 Å, and lies 0.4 Å off the site. At a charge of 0 the defect has the localised hole. It is shared by two S, which close from 3.21 to 2.99 Å and hold 41% and 17% of its orbital.", "The following capture's numbers are only for information, and aren't settled, since the carrier is loosely trapped, and in GaN such a one's emission came out 0.8 eV too low. At a charge of 0 the defect can capture an electron from the conduction-band bottom, which frees 0.32 eV. The atoms then move, by 3.5 amu^½ Å in mass-weighted distance, and give 0.43 eV to phonons, which is more than that, so it gives off no light. Of that relaxation, 0.10 eV is the correction for the cell's size, mostly for the ions' polarisation beyond it. The motion and its forces are only those within the cell. By the forces that set off that motion, the phonons' mean energy is 24 meV, and so the Huang–Rhys factor is 17. The two states' parabolas cross 0.01 eV up, which is the classical barrier to capture without light. Any error in HSE06's gap passes into these energies.", "The remaining notes are on the crystal's structure and ground state.", "In r²SCAN, a gap as narrow as this crystal's is often half the real one, or less."]}, "run_times": {"this_property": ["Our DFT code, r²SCAN single point (16 atoms, 24 k-points): 13 s on 4 vCPUs (AMD EPYC).", "Our DFT code, HSE06 single point with band energies, 2 runs (16 atoms, 48 k-points): 2.0 min (bands at 1 k-point) and 2.6 min (bands at 4 k-points) on 32 vCPUs (AMD EPYC).", "Our DFT code, r²SCAN single point with band energies (16 atoms, 72 k-points, bands at 4 k-points): 24 s on 4 vCPUs (AMD EPYC).", "Our DFT code, r²SCAN DFPT permittivity and Born charges with their ground state (16 atoms, 30 k-points): 2.5 min on 16 vCPUs (AMD EPYC).", "Our DFT code, r²SCAN DFPT Γ-point phonons with their ground state (16 atoms, 30 k-points): 21 min on 16 vCPUs (AMD EPYC).", "pydefect, finite-size charge corrections, 17 runs: 2 to 4 s each on 4 vCPUs (AMD EPYC), summing to 52 s.", "Its runs, timed or not, include those on the perfect crystal, and any on an element, but not those behind its hull of competing phases."]}}